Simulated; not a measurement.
{"formula": "C4H8AgFN8", "space_group": "P-1", "property": "spin–orbit splittings at the band edges", "method": {"name": "r²SCAN with spin–orbit coupling", "program": "dft", "known_error": "In our tests on 11 semiconductors with no atom heavier than tellurium, r²SCAN's split-off energies were typically 5% under the measured ones (in Carrier and Wei, arXiv:cond-mat/0403409), while its gaps are usually too narrow, and its spin splittings have had only one test against measurement (Sakano et al., arXiv:1205.3005)."}, "notes": ["The bands, and so the gap, were made self-consistent with spin–orbit coupling, with no atom moved.", "The crystal has an inversion, which with time reversal keeps every level twofold, so no band's spins are split.", "Coordinates of k are in the reciprocal axes of the conventional cell.", "The remaining notes are on the crystal's structure and ground state.", "r²SCAN+rVV10 puts Cu's and Ag's filled d levels too high, so such a compound's gap is typically 0.6 to 1.1 eV too narrow, and can close."], "structure": {"cell": {"a": 6.048, "b": 7.525, "c": 9.582, "alpha": 94.02, "beta": 95.78, "gamma": 98.25}, "sites": [["Ag", "2i", 0.1398, 0.3678, 0.4196], ["C", "2i", 0.1464, 0.8728, 0.3217], ["C", "2i", 0.2977, 0.5191, 0.7519], ["C", "2i", 0.3712, 0.3643, 0.1158], ["C", "2i", 0.395, 0.7827, 0.4872], ["N", "2i", 0.0314, 0.0443, 0.7024], ["N", "2i", 0.1216, 0.5245, 0.6898], ["N", "2i", 0.1612, 0.3916, 0.0753], ["N", "2i", 0.2059, 0.8396, 0.4565], ["N", "2i", 0.2574, 0.8242, 0.2158], ["N", "2i", 0.431, 0.2057, 0.0829], ["N", "2i", 0.4359, 0.2659, 0.4744], ["N", "2i", 0.4891, 0.4958, 0.8119], ["H", "2i", 0.0392, 0.2796, 0.0578], ["H", "2i", 0.0766, 0.0012, 0.7994], ["H", "2i", 0.1012, -0.004, 0.6183], ["H", "2i", 0.1119, 0.4995, 0.1251], ["H", "2i", 0.2143, 0.8566, 0.1154], ["H", "2i", 0.3174, 0.1059, 0.0264], ["H", "2i", 0.3791, 0.7452, 0.2307], ["H", "2i", 0.4049, 0.8157, 0.9047], ["F", "2i", 0.1658, 0.9015, 0.9437]], "relaxed_in": "r²SCAN+rVV10", "starting_structure": "a measured one from the Crystallography Open Database"}, "values": {"r²SCAN_gap_without_the_coupling_eV": 4.09, "r²SCAN_gap_with_the_coupling_eV": 4.07, "valence_top_at": "zone-boundary point k = (0, 0.5, 0)", "conduction_bottom_at": "zone-boundary point k = (−0.5, 0.5, 0.5)", "valence_spin_splitting_meV": 0, "valence_spin_splitting_coefficient_α_eV_Å": 0, "conduction_spin_splitting_meV": 0, "conduction_spin_splitting_coefficient_α_eV_Å": 0}, "ground_state": {"method": "r²SCAN+rVV10", "program": "dft", "energy_above_hull_meV_per_atom": 123, "magnetic_order": "none"}, "notes_on_the_results": {"notes": ["Without the coupling, neither edge is a threefold level that lies clear of the other bands, so no split-off energy is given."]}, "run_times": {"this_property": ["r²SCAN single point, 2 runs (44 atoms): 11 s (90 k-points) and 14 s (24 k-points) on 16 vCPUs.", "r²SCAN single point with band energies, 3 runs (44 atoms, 24 k-points): from 10 s (bands at 15 k-points) to 25 s (bands at 46 k-points) on 16 vCPUs, summing to 51 s.", "r²SCAN+SOC single point with band energies (44 atoms, 24 k-points, with a search for the band edges over many further k-points): 20 s on 16 vCPUs (AMD EPYC).", "Together these used 26 vCPU-minutes."]}}